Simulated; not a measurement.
{"formula": "Zn2SnO4", "space_group": "P4_122", "property": "a dopant's or impurity's charge states, levels and formation energy", "of": {"defect": "Cr on Sn's site"}, "series": ["Guests on Sn's site in Zn2SnO4 (P4_122)", "Cr on Sn's site in different crystals"], "results": {"r²SCAN": {"method": {"name": "r²SCAN supercell at one k-point, searched from several starting structures in PBEsol, corrected for its size, and set against HSE06's band edges, with the energies of the states that are stable or nearly so from a larger supercell of 280 atoms", "program": "VASP 6.6.1 for the supercells and the alignment of the band edges, and our DFT code for the host's permittivities, gap in HSE06 and competing phases, with our own scripts for the search, the relaxations and the size correction", "known_error": "As it's run here, against 45 measured levels of 3d metals on a site (19 in Si or Ge), this method was 0.21 eV off on average, or 17% of the gap (101% at worst), and mostly too high, where guessing mid-gap is 24% off. Any that it didn't find in the gap (8) count as at its edge. That missed our pass mark, since it often mistook the change from one guest to another. As it's run here, 30 levels of 3d metals were 0.19 eV from measured ones on average, or 22% of their mean depth, and mostly too high. Any that it didn't find in the gap (1) count as at its edge. The tests of the method as it's run here weren't blind: the calculation, and our rules for which values count, were refined after results on those cases had been seen, though nothing was fitted to them. With earlier builds and no larger supercell, a blind test passed our mark on 28 levels of Ti to Cu, nearly all in tetrahedral semiconductors, whose depths were 0.18 eV from measured ones on average (21% of the mean depth), though both in gaps of over 3.5 eV were 0.8 eV too high. Formation energies were checked only for 8 interstitial 3d metals in Si, and were 0.43 eV (16%) from measured ones on average, and mostly too low.", "formation_energies": "They are VASP's, all raised by 0.10 eV, which is our DFT code's difference from it on single points at a charge of 0, each with its own elements. That is because VASP's PAW files here are lighter."}, "values": {"host_band_gap_in_HSE06_eV": 3.27, "stable_charges": [2, 1, 0, -1], "further_charges_may_be_stable": true, "transition_levels": [{"charges": "+2/+1", "above_valence_band_eV": 0.68, "below_conduction_band_eV": 2.59}, {"charges": "+1/0", "above_valence_band_eV": 1.26, "below_conduction_band_eV": 2.01}, {"charges": "0/-1", "above_valence_band_eV": 2.21, "below_conduction_band_eV": 1.06}], "formation_energy_with_fermi_level_at_valence_band_top_eV": {"+2": -1.18, "+1": -0.49, "0": 0.77, "-1": 2.97}, "formation_energy_with_fermi_level_in_mid_gap_eV": null, "growth_for_these_energies": {"favours_the_defect": "most", "chemical_potentials_from_elements_at_0_K_eV": {"Cr": -4.73, "Sn": -3.41}, "in_equilibrium_with": ["the phases into which the crystal would decompose, in its place", "O₂ gas at 1000 K and 1 bar", "solid ZnO from the Materials Project", "solid SnO₂ from the Materials Project", "solid ZnCr₂O₄ from the Materials Project"]}, "unpaired_electrons": {"+2": 0, "+1": 1, "0": 2, "-1": 3}, "capture_of_a_carrier": {"charge_before": 1, "captures": "electron", "zero_phonon_line_eV": 2.01, "relaxation_energy_eV": 0.77, "mean_phonon_energy_meV": 65, "huang_rhys_factor": 11.8, "classical_barrier_to_nonradiative_capture_eV": 0.51, "emission_peak_if_radiative_eV": 1.25, "emission_width_at_300_K_eV": 0.57}}, "bader_charges": {"method": "Bader's partition of r²SCAN's density in our DFT code, on VASP's structures and spins, in units of e. They are usually much smaller than formal charges.", "by_the_cell's_charge": {"+2": {"guest": 2.24, "atom_that_it_replaces": 2.53, "nearest_neighbours": [{"element": "O", "count": 4, "mean_charge": -1.04, "in_the_perfect_crystal": -1.31}]}, "+1": {"guest": 2.17, "atom_that_it_replaces": 2.53, "nearest_neighbours": [{"element": "O", "count": 6, "mean_charge": -1.17, "in_the_perfect_crystal": -1.31}]}, "0": {"guest": 2.07, "atom_that_it_replaces": 2.53, "nearest_neighbours": [{"element": "O", "count": 6, "mean_charge": -1.24, "in_the_perfect_crystal": -1.31}]}, "−1": {"guest": 1.85, "atom_that_it_replaces": 2.53, "nearest_neighbours": [{"element": "O", "count": 6, "mean_charge": -1.29, "in_the_perfect_crystal": -1.31}]}}}, "second_code": {"method": "Our DFT code repeated the stable states in r²SCAN as single points on VASP's structures and spins, with its own PAW files and its own energies of the elements. It then searched each for a lower electronic state, with the spin free and the atoms held. The structures, the band edges, any change in a larger supercell and any hydrogen-like estimate are taken from the first calculation, so those aren't checked.", "levels_above_valence_band": {"(+2/+1)": {"VASP_eV": 0.68, "dft_eV": 0.71, "difference_as_percent_of_the_gap": 1.0}, "(+1/0)": {"VASP_eV": 1.26, "dft_eV": 1.28, "difference_as_percent_of_the_gap": 0.6}, "(0/−1)": {"VASP_eV": 2.21, "dft_eV": 2.2, "difference_as_percent_of_the_gap": -0.2}}, "search_by_charge": {"+2": "It found no state more than 0.05 eV lower.", "+1": "It found no state more than 0.05 eV lower.", "0": "It found no state more than 0.05 eV lower.", "−1": "It found no state more than 0.05 eV lower."}}, "g0w0": {"method": "Our DFT code ran G₀W₀ from r²SCAN, without spin–orbit coupling, on the host's own cell, with a k-mesh of 3×3×2, and on the defect's closed shells, with the supercell's 112 sites and one k-point. A closed shell's quasiparticle gives the level with the atoms held, and our own code corrects that for the cell's size, taking its charge as a point. VASP's energy of the relaxation that follows is added where an electron leaves, and subtracted where one arrives. A level that takes several electrons at once is the mean of its steps. These levels weren't converged in the cell's size or checked against measurements, and a d or f level can depend strongly on the functional from which G₀W₀ starts.", "host's_gap_eV": 3.85, "levels": {"(+2/+1)": {"r²SCAN's_level_as_percent_of_HSE06's_gap": 21, "doubt": "Our DFT code warned of this quasiparticle, or it mixes several of r²SCAN's orbitals.", "G₀W₀'s_level_above_its_valence_band_eV": 0.84, "as_percent_of_its_gap": 22, "steps": [{"from_charge": 2, "to_charge": 1, "G₀W₀'s_level_with_the_atoms_held_eV": 1.43, "r²SCAN's_relaxation_energy_eV": 0.59, "change_in_a_larger_supercell_eV": -0.01}]}}}}, "HSE06": {"method": {"name": "HSE06 supercell at one k-point, with the atoms relaxed from where r²SCAN left them after a search in PBEsol, and also from where the other hybrid did, and corrected for its size, with r²SCAN's changes of energy in a larger supercell of 280 atoms", "program": "Our DFT code, after the semilocal runs in VASP 6.6.1, with our own scripts for the search, the relaxations and the size correction", "known_error": "As it's run here, against 45 measured levels of 3d metals on a site (19 in Si or Ge), this method was 0.18 eV off on average, or 16% of the gap (101% at worst), where guessing mid-gap is 24% off. Any that it didn't find in the gap (7) count as at its edge. That missed our pass mark, since it often mistook the change from one guest to another. As it's run here, 30 levels of 3d metals were 0.18 eV from measured ones on average, or 21% of their mean depth. Any that it didn't find in the gap (5) count as at its edge. The tests of the method as it's run here weren't blind: the calculation, and our rules for which values count, were refined after results on those cases had been seen, though nothing was fitted to them."}, "values": {"host_band_gap_eV": 3.31, "stable_charges": [2, 1, 0, -1], "further_charges_may_be_stable": true, "transition_levels": [{"charges": "+2/+1", "above_valence_band_eV": 0.09, "below_conduction_band_eV": 3.22}, {"charges": "+1/0", "above_valence_band_eV": 0.74, "below_conduction_band_eV": 2.57}, {"charges": "0/-1", "above_valence_band_eV": 1.78, "below_conduction_band_eV": 1.53}], "capture_of_a_carrier": {"charge_before": -1, "captures": "hole", "zero_phonon_line_eV": 1.78, "relaxation_energy_eV": 0.92, "mean_phonon_energy_meV": 66, "huang_rhys_factor": 14.0, "classical_barrier_to_nonradiative_capture_eV": 0.2, "emission_peak_if_radiative_eV": 0.85, "emission_width_at_300_K_eV": 0.63}}, "second_code": {"method": "For a random sample, VASP repeated this study in HSE06 with its own PAW files, from the same structures of r²SCAN's, which it relaxed. It shares the host's gap, the step from the supercell's k-point to the valence-band top, the permittivity and r²SCAN's changes in a larger supercell. It tried only the spins that r²SCAN had, and made no search for a lower state.", "levels_above_valence_band": {"(+2/+1)": {"dft_eV": 0.09, "VASP_eV": 0.02, "difference_as_percent_of_the_gap": -2.2}, "(+1/0)": {"dft_eV": 0.74, "VASP_eV": 0.68, "difference_as_percent_of_the_gap": -1.7}, "(0/−1)": {"dft_eV": 1.78, "VASP_eV": 1.78, "difference_as_percent_of_the_gap": -0.1}}}}, "DD-RSH-CAM": {"method": {"name": "DD-RSH-CAM supercell at one k-point, with the atoms relaxed from where r²SCAN left them after a search in PBEsol, and also from where the other hybrid did, and corrected for its size, with r²SCAN's changes of energy in a larger supercell of 280 atoms", "program": "Our DFT code, after the semilocal runs in VASP 6.6.1, with our own scripts for the search, the relaxations and the size correction", "known_error": "As it's run here, against 42 measured levels of 3d metals on a site (19 in Si or Ge), this method was 0.23 eV off on average, or 19% of the gap (89% at worst), where guessing mid-gap is 24% off. Any that it didn't find in the gap (7) count as at its edge. That missed our pass mark, since it often mistook the change from one guest to another. It gave no value for 3 more. As it's run here, 27 levels of 3d metals were 0.44 eV from measured ones on average, or 51% of their mean depth. We count that as a miss. Any that it didn't find in the gap (7) count as at its edge. It gave no value for 3 more, which may be the harder ones. The tests of the method as it's run here weren't blind: the calculation, and our rules for which values count, were refined after results on those cases had been seen, though nothing was fitted to them."}, "values": {"host_band_gap_eV": 4.78, "stable_charges": [1, 0, -1], "further_charges_may_be_stable": true, "transition_levels": [{"charges": "+1/0", "above_valence_band_eV": 1.51, "below_conduction_band_eV": 3.27}, {"charges": "0/-1", "above_valence_band_eV": 2.13, "below_conduction_band_eV": 2.65}], "capture_of_a_carrier": {"charge_before": 0, "captures": "electron", "zero_phonon_line_eV": 2.65, "relaxation_energy_eV": 1.13, "mean_phonon_energy_meV": 79, "huang_rhys_factor": 14.3, "classical_barrier_to_nonradiative_capture_eV": 0.51, "emission_peak_if_radiative_eV": 1.52, "emission_width_at_300_K_eV": 0.74}}, "second_code": {"method": "For a random sample, VASP repeated this study in DD-RSH-CAM with its own PAW files, from the same structures of r²SCAN's, which it relaxed. It shares the host's gap, the step from the supercell's k-point to the valence-band top, the permittivity and r²SCAN's changes in a larger supercell. It tried only the spins that r²SCAN had, and made no search for a lower state.", "no_value": "Its levels aren't settled, since not every run finished soundly."}}}, "explaining_quantities": {"about": "These are for the first supercell, and the charges that came out stable, except those whose energy is only an estimate. Each functional relaxes from the last one's structure, and stops once it's predicted to gain under 8 meV more (16 in r²SCAN, after its first step), so distances may be a few hundredths of an Å off its own minimum, or still the last one's. One k-point can split bonds that should be equal, by as much as 6% for a soft centre in a narrow gap, and so a splitting of that size doesn't show a real distortion. A guest's move off its site may be false too. Orbitals are Kohn–Sham ones at the supercell's one k-point, which misses the band edges, and count from that functional's own valence-band top with no correction for the cell's charge, so they aren't transition levels. The nearest atoms needn't all be bonded.", "host_band_edges_on_r²SCAN's_structure_with_the_mean_potentials_aligned": {"r²SCAN": {"valence_band_top_eV": 0.0, "conduction_band_bottom_eV": 2.01}, "HSE06": {"valence_band_top_eV": -0.96, "conduction_band_bottom_eV": 2.31}}, "host_static_permittivity_in_r²SCAN_principal_values": [10.9, 10.9, 10.9], "r²SCAN": {"moments_and_shares": "within VASP's atomic spheres", "nearest_atoms_of_the_replaced_atom_Å": {"O": [2.04, 2.04, 2.08, 2.08, 2.11, 2.11]}, "by_charge": {"+2": {"nearest_atoms_Å": {"O": [1.71, 1.71, 1.83, 1.84, 2.08, 2.11]}, "guest_off_its_site_Å": 0.15, "largest_move_of_a_host_atom_Å": 0.28, "the_cell's_moment_μB": 0, "highest_filled_orbital": {"eV": -0.06, "percent_on_the_guest": 0}, "lowest_empty_orbital": {"eV": 0.52, "percent_on_the_guest": 66}}, "+1": {"nearest_atoms_Å": {"O": [1.75, 1.8, 1.9, 1.92, 2.04, 2.08]}, "guest_off_its_site_Å": 0.1, "largest_move_of_a_host_atom_Å": 0.25, "the_cell's_moment_μB": 1, "moment_on_the_guest_μB": 1.21, "highest_filled_orbital": {"eV": 0.02, "percent_on_the_guest": 30}, "lowest_empty_orbital": {"eV": 0.66, "percent_on_the_guest": 64}}, "0": {"nearest_atoms_Å": {"O": [1.86, 1.86, 1.99, 2.0, 2.01, 2.01]}, "guest_off_its_site_Å": 0.01, "largest_move_of_a_host_atom_Å": 0.18, "the_cell's_moment_μB": 2, "moment_on_the_guest_μB": 1.94, "highest_filled_orbital": {"eV": 0.32, "percent_on_the_guest": 52}, "lowest_empty_orbital": {"eV": 1.13, "percent_on_the_guest": 71}}, "-1": {"nearest_atoms_Å": {"O": [1.98, 1.98, 2.02, 2.02, 2.05, 2.05]}, "guest_off_its_site_Å": 0.04, "largest_move_of_a_host_atom_Å": 0.1, "the_cell's_moment_μB": 3, "moment_on_the_guest_μB": 2.65, "highest_filled_orbital": {"eV": 1.22, "percent_on_the_guest": 74}, "lowest_empty_orbital": {"eV": 2.82, "percent_on_the_guest": 0}}}}, "HSE06": {"moments_and_shares": "Hirshfeld's and Voronoi's, in our DFT code", "nearest_atoms_of_the_replaced_atom_Å": {"O": [2.03, 2.03, 2.07, 2.07, 2.1, 2.1]}, "by_charge": {"+2": {"nearest_atoms_Å": {"O": [1.8, 1.82, 2.19, 2.21]}, "guest_off_its_site_Å": 0.24, "largest_move_of_a_host_atom_Å": 0.31, "the_cell's_moment_μB": 0, "highest_filled_orbital": {"eV": -0.04, "percent_on_the_guest": 0}, "lowest_empty_orbital": {"eV": 2.01, "percent_on_the_guest": 62}}, "+1": {"nearest_atoms_Å": {"O": [1.64, 1.77, 1.87, 1.94, 2.07, 2.16]}, "guest_off_its_site_Å": 0.17, "largest_move_of_a_host_atom_Å": 0.32, "the_cell's_moment_μB": 1, "moment_on_the_guest_μB": 1.09, "highest_filled_orbital": {"eV": 0.0, "percent_on_the_guest": 0}, "lowest_empty_orbital": {"eV": 2.29, "percent_on_the_guest": 63}}, "0": {"nearest_atoms_Å": {"O": [1.84, 1.84, 1.98, 1.98, 2.0, 2.0]}, "guest_off_its_site_Å": 0.02, "largest_move_of_a_host_atom_Å": 0.18, "the_cell's_moment_μB": 2, "moment_on_the_guest_μB": 1.94, "highest_filled_orbital": {"eV": 0.07, "percent_on_the_guest": 14}, "lowest_empty_orbital": {"eV": 2.77, "percent_on_the_guest": 71}}, "-1": {"nearest_atoms_Å": {"O": [1.97, 1.97, 2.02, 2.02, 2.05, 2.05]}, "guest_off_its_site_Å": 0.03, "largest_move_of_a_host_atom_Å": 0.1, "the_cell's_moment_μB": 3, "moment_on_the_guest_μB": 2.79, "highest_filled_orbital": {"eV": 0.8, "percent_on_the_guest": 54}, "lowest_empty_orbital": {"eV": 4.12, "percent_on_the_guest": 0}}}}, "DD-RSH-CAM": {"moments_and_shares": "Hirshfeld's and Voronoi's, in our DFT code", "nearest_atoms_of_the_replaced_atom_Å": {"O": [2.01, 2.02, 2.06, 2.06, 2.09, 2.09]}, "by_charge": {"+1": {"nearest_atoms_Å": {"O": [1.78, 1.88, 1.93, 1.95, 1.96, 2.03]}, "guest_off_its_site_Å": 0.09, "largest_move_of_a_host_atom_Å": 0.26, "the_cell's_moment_μB": 1, "moment_on_the_guest_μB": 2.0, "highest_filled_orbital": {"eV": -0.03, "percent_on_the_guest": 0}, "lowest_empty_orbital": {"eV": 3.88, "percent_on_the_guest": 5}}, "0": {"nearest_atoms_Å": {"O": [1.83, 1.83, 1.96, 1.97, 1.99, 1.99]}, "guest_off_its_site_Å": 0.02, "largest_move_of_a_host_atom_Å": 0.18, "the_cell's_moment_μB": 2, "moment_on_the_guest_μB": 1.98, "highest_filled_orbital": {"eV": 0.05, "percent_on_the_guest": 1}, "lowest_empty_orbital": {"eV": 4.75, "percent_on_the_guest": 74}}, "-1": {"nearest_atoms_Å": {"O": [1.97, 1.97, 2.02, 2.02, 2.05, 2.05]}, "guest_off_its_site_Å": 0.03, "largest_move_of_a_host_atom_Å": 0.09, "the_cell's_moment_μB": 3, "moment_on_the_guest_μB": 2.83, "highest_filled_orbital": {"eV": 0.31, "percent_on_the_guest": 0}, "lowest_empty_orbital": {"eV": 5.62, "percent_on_the_guest": 0}}}}}, "structure": {"host": {"relaxed_in": "r²SCAN", "relaxed_by": "our DFT code", "cell": {"a": 6.133, "c": 8.615}, "sites": [["Zn", "4a", 0, 0.225, 0], ["Zn", "4c", 0.2538, 0.2538, 0.375], ["Sn", "4b", 0.5, 0.2339, 0], ["O", "8d", 0.0103, 0.2554, 0.7561], ["O", "8d", 0.2574, 0.4776, 0.9901]], "starting_structure": "a calculated one from the Alexandria database"}, "defect_in_r²SCAN": {"supercell_vectors_Å": [[6.133, 6.133, -8.615], [6.133, -6.133, -8.615], [-6.133, 6.133, -8.615]], "the_16_nearest_atoms_from_the_guest_by_charge_Å": {"+2": [["O", 1.29, -1.11, -0.06], ["O", -1.31, -1.11, 0.07], ["O", -0.05, 0.3, -1.8], ["O", 0.04, 0.28, 1.82], ["O", 1.39, 1.55, 0.05], ["O", -1.42, 1.56, -0.04], ["Zn", 3.07, 0.18, 0.0], ["Zn", -3.08, 0.19, 0.03], ["Zn", 1.71, -1.3, 2.25], ["Zn", -1.74, -1.3, -2.23], ["Sn", 1.56, 1.8, 2.09], ["Sn", -1.6, 1.8, -2.06], ["Zn", 1.47, -2.93, -1.15], ["Zn", -1.49, -2.92, 1.17], ["O", -0.22, -2.79, -2.21], ["Zn", 1.54, 0.27, -3.21]], "+1": [["O", 1.29, -1.18, -0.08], ["O", -1.36, -1.18, 0.03], ["O", 0.02, 0.24, 1.88], ["O", -0.1, 0.24, -1.9], ["O", 1.37, 1.51, 0.05], ["O", -1.43, 1.52, -0.04], ["Zn", 3.04, 0.1, -0.01], ["Zn", -1.7, -1.33, -2.16], ["Zn", 1.65, -1.34, 2.21], ["Zn", -3.06, 0.1, 0.03], ["Sn", 1.54, 1.73, 2.09], ["Sn", -1.61, 1.73, -2.08], ["Zn", -1.52, -2.9, 1.11], ["Zn", 1.46, -2.94, -1.13], ["Zn", 1.48, 0.22, -3.2], ["O", 2.91, 0.2, 2.05]], "0": [["O", 1.36, -1.26, 0.0], ["O", -1.37, -1.26, 0.01], ["O", -0.12, 0.13, -1.99], ["O", 0.12, 0.12, 1.99], ["O", 1.38, 1.46, 0.06], ["O", -1.39, 1.46, -0.05], ["Zn", -1.63, -1.41, -2.12], ["Zn", -3.03, -0.02, 0.02], ["Zn", 3.03, -0.02, -0.01], ["Zn", 1.62, -1.4, 2.14], ["Sn", -1.58, 1.62, -2.11], ["Sn", 1.57, 1.62, 2.12], ["Zn", 1.49, -2.94, -1.07], ["Zn", -1.49, -2.94, 1.08], ["Zn", 1.48, 0.14, -3.18], ["Zn", -1.48, 0.14, 3.2]], "-1": [["O", 1.43, -1.37, 0.04], ["O", -1.43, -1.37, -0.04], ["O", 0.12, 0.1, 2.02], ["O", -0.12, 0.1, -2.02], ["O", -1.46, 1.44, -0.06], ["O", 1.46, 1.44, 0.06], ["Zn", -2.99, -0.1, 0.03], ["Zn", 2.99, -0.1, -0.03], ["Zn", 1.62, -1.46, 2.09], ["Zn", -1.62, -1.46, -2.09], ["Sn", -1.59, 1.57, -2.11], ["Sn", 1.59, 1.57, 2.11], ["Zn", 1.48, -2.98, -1.05], ["Zn", -1.48, -2.97, 1.05], ["Zn", 1.47, 0.09, -3.19], ["Zn", -1.47, 0.09, 3.19]]}}}, "notes": {"on all the methods": ["Charges from +2 to −1 were calculated, in a supercell of 112 atoms whose images lie 12.2 Å apart. There, at one mean-value k-point, away from Γ, VASP relaxed 68 defect structures with PBEsol, and then, with r²SCAN, the best at each charge that the defect held. A relaxation stops, often at its first step in the second functional, once it is predicted to gain under 4 meV more in the first or 8 meV in the second (16 after its first step), and that gain is counted. One that runs out of steps may have up to 50 meV left. The size correction (after Kumagai and Oba) uses a static permittivity of 10.9. Of the structures in PBEsol, 24 began from random distortions, at charges of +2, +1, 0 and −1, and one of these came to no usable end. Where PBEsol left other forms near the best there, the lowest few were relaxed in r²SCAN too. That stage found no clearly lower state that is counted.", "Only the nearest neighbours are listed, so longer bonds may be left out.", "Every value leaves out spin–orbit coupling, which in r²SCAN hardly changes the host's gap.", "The host was relaxed with its symmetry kept. On a coarser k-mesh that both codes took, VASP's gap with the supercell's PAW files differs from our DFT code's in HSE06 by −0.052 eV (−1.6%), and in DD-RSH-CAM by −0.070 eV (−1.5%). The conduction-band bottom is set by our DFT code's gap, so depths below it from VASP's cells would change by as much against VASP's own.", "DD-RSH-CAM's share of exact exchange comes from the electronic permittivity in r²SCAN, and wasn't made self-consistent. Fitted to the screening in the random-phase approximation on r²SCAN's bands, its inverse range is 1.46 Å⁻¹.", "The search can still miss a lower structure. In 91 settled defects of a random sample, twelve further random starting structures at each charge that they held lowered the least energy at some Fermi level by over 0.1 eV in 11, in r²SCAN's first supercell. The median of those falls was 0.4 eV (17% of the gap), and the largest 1.9 eV. Counting unstable charges too, 27 of 424 states fell by over 0.1 eV. This record's values include no such further random structures.", "To scale any error here, 0.1 eV is 3.1% of this crystal's gap in HSE06. The tests and other runs of ours that the methods' notes cite mostly used earlier builds of the programs."], "on r²SCAN": ["Aligned by the mean electrostatic potential, HSE06's valence-band top lies 0.96 eV below r²SCAN's, and its conduction-band bottom 0.30 eV above r²SCAN's, whose gap is 2.01 eV with the supercell's settings. Unless it is said below, a deep level stays put while those edges move, so its depth changes by that edge's shift.", "With r²SCAN, VASP also relaxed the states that are stable or nearly so in a larger supercell, of 280 atoms whose images lie 16.2 Å apart, and corrected them likewise. That changed their energies by −0.03 eV at +2, −0.03 eV at +1, −0.02 eV at 0 and −0.02 eV at −1. The results include those changes, while the structures and the relaxation that follows a capture are the first cell's. Any other charge takes the change of the nearest one that was repeated. Counting from the valence-band top, the first cell alone gave (+2/+1) at 0.69 eV; (+1/0) at 1.24 eV; (0/−1) at 2.21 eV.", "At a charge of +2, it has 6 O at 1.71 to 2.11 Å, where Sn had 6 O at 2.03 to 2.11 Å. At a charge of +1, with one unpaired electron and 79% of the atoms' spin on one Cr, it has 6 O at 1.75 to 2.08 Å, where Sn had 6 O at 2.03 to 2.11 Å. At a charge of 0, with two unpaired electrons and 91% of the atoms' spin on one Cr, it has 6 O at 1.86 to 2.01 Å, where Sn had 6 O at 2.03 to 2.11 Å. At a charge of −1, with three unpaired electrons and 97% of the atoms' spin on one Cr, it has 6 O at 1.98 to 2.05 Å, where Sn had 6 O at 2.03 to 2.11 Å.", "These energies put the crystal 7 meV per atom above its competing phases of other formulas, which is within the functional's error, so it is taken as level with them, which narrows the chemical potentials' range or fixes them.", "At a charge of +1 the defect can capture an electron from the conduction-band bottom, which frees 2.01 eV. The atoms then move, by 2.0 amu^½ Å in mass-weighted distance, and give 0.77 eV to phonons, so the emission peaks at 1.25 eV. Of that relaxation, 0.28 eV is the correction for the cell's size, mostly for the ions' polarisation beyond it. The motion and its forces are only those within the cell. By the forces that set off that motion, the phonons' mean energy is 65 meV, and so the Huang–Rhys factor is 12. That makes the band 0.52 eV wide at half its height in the cold, and 0.57 eV at 300 K. The two states' parabolas cross 0.51 eV up, which is the classical barrier to capture without light. Any error in HSE06's gap passes into these energies. Stiff modes rule the phonons' mean energy, so the Huang–Rhys factor is a lower bound. This isn't the light of a transition within Cr's own d or f shells, which wasn't calculated. In our tests of an earlier version of this method in GaN, emission peaks were 0.15 to 0.9 eV too low, or 4 to 26% of its gap.", "At a charge of 0 at least one starting structure didn't settle, or moved atoms too far out for this cell, and is left out. Where Cr has a partly filled d or f shell, its levels are less sure, since r²SCAN misplaces such a shell. The search stops at a charge of −1, though the defect may have room for more electrons. So a level may be missing, and the formation energy too high where the Fermi level is high. Runs beyond it were made, but some didn't settle or moved atoms too far out for this cell.", "These numbers aren't settled, and are only for information. In mid-gap the formation energy came out at 0.77 eV.", "O₂ is taken as no richer than at 1000 K and 1 bar, and all else is at 0 K. With the Fermi level less than 0.59 eV above the valence-band top, or less than 0.30 eV below the conduction-band bottom, its energy is below zero, so it would form until it had pushed the Fermi level back.", "The level (+2/+1) lies inside r²SCAN's own valence band, and would leave the gap if it moved with that edge to HSE06's. HSE06 often makes so wide a gap too narrow, by a few tenths of an eV or, in the widest, by over 2 eV, so levels may lie further from one edge or both than is given, and one just inside the true gap may be missed. The edges' error also passes into the formation energies of charged states, and of those with a shallow or localised carrier.", "The chemical potentials rest on energies at 0 K in r²SCAN, by our DFT code, of the elements, the host and any competing phases, each relaxed within its symmetry and searched for lower magnetic states in small cells. Those phases were picked from lists of known and predicted crystals by earlier calculations and learned potentials' estimates, so one may have been missed. Unmeasured cells that seem to be only the host with a little of the guest weren't counted."], "on HSE06": ["Our DFT code then relaxed the perfect cell and five of the defect's structures in HSE06, on the same lattice. The perfect cell's atoms moved by up to 0.02 Å, which gained 0.13 eV, and the defect's structures were given the same moves beforehand. The valence-band top and the gap of 3.31 eV are HSE06's by our DFT code for the crystal's own cell, whose atoms were relaxed likewise, but on a k-mesh and with its symmetry kept. That widened the gap by 0.04 eV.", "At each structure's end our DFT code searched for a lower electronic state, with the net spin free. The atoms were held in that search, so it can miss a state that is lower only once they have moved. For the states that count it found none more than 0.03 eV lower.", "At a charge of +1 the defect was also relaxed from the structure and spin that it has in DD-RSH-CAM, which gave no clearly lower state that it holds tightly.", "With r²SCAN, VASP also relaxed the states that are stable or nearly so in a larger supercell, of 280 atoms whose images lie 16.2 Å apart, and corrected them likewise. That changed their energies by −0.03 eV at +2, −0.03 eV at +1, −0.02 eV at 0 and −0.02 eV at −1. HSE06 wasn't run in that cell, and its energies at those charges are given the same changes. Any other charge takes the change of the nearest one that was repeated.", "As the Fermi level rises through the gap, the defect's charge goes from +2 to +1, then 0, then −1. (+2/+1) lies 0.09 eV above the valence-band top and 3.22 eV below the conduction-band bottom. (+1/0) lies 0.74 eV above the valence-band top and 2.57 eV below the conduction-band bottom. (0/−1) lies 1.78 eV above the valence-band top and 1.53 eV below the conduction-band bottom.", "Counting from the valence-band top, the study from r²SCAN's energies, in HSE06's gap of 3.27 eV on r²SCAN's structure, has (+2/+1) at 0.68 eV; (+1/0) at 1.26 eV; (0/−1) at 2.21 eV.", "At a charge of +1, with one unpaired electron and 84% of the atoms' spin on one Cr, it has 6 O at 1.64 to 2.16 Å, where Sn had 6 O at 2.02 to 2.10 Å. At a charge of 0, with two unpaired electrons and 94% of the atoms' spin on one Cr, it has 6 O at 1.84 to 2.00 Å, where Sn had 6 O at 2.02 to 2.10 Å. At a charge of −1, with three unpaired electrons and 93% of the atoms' spin on one Cr, it has 6 O at 1.97 to 2.05 Å, where Sn had 6 O at 2.02 to 2.10 Å.", "The defect's own relaxation in HSE06 gained 0.21 eV at +2, 0.10 eV at +1, 0.02 eV at 0 and 0.02 eV at −1.", "At a charge of −1 the defect can capture a hole from the valence-band top, which frees 1.78 eV. The atoms then move, by 1.5 amu^½ Å in mass-weighted distance, and give 0.92 eV to phonons, so the emission peaks at 0.85 eV. Of that relaxation, 0.29 eV is the correction for the cell's size, mostly for the ions' polarisation beyond it. The motion and its forces are only those within the cell. By the forces that set off that motion, the phonons' mean energy is 66 meV, and so the Huang–Rhys factor is 14. That makes the band 0.58 eV wide at half its height in the cold, and 0.63 eV at 300 K. The two states' parabolas cross 0.20 eV up, which is the classical barrier to capture without light. Any error in HSE06's gap passes into these energies. Stiff modes rule the phonons' mean energy, so the Huang–Rhys factor is a lower bound. This isn't the light of a transition within Cr's own d or f shells, which wasn't calculated. This hybrid's light, as it's calculated here, wasn't checked against measurement.", "At a charge of 0 at least one starting structure didn't settle, or moved atoms too far out for this cell, and is left out. Where Cr has a partly filled d or f shell, its levels are less sure, since its starting structures and spins come from semilocal functionals, and a hybrid too can misplace such a shell. That near the valence-band top, and at so high a charge, (+2/+1) may not lie in the gap at all, given the error of the correction for the cell's size. The search stops at a charge of −1, though the defect may have room for more electrons. So a level may be missing where the Fermi level is high. Runs beyond it were made, but some didn't settle or moved atoms too far out for this cell.", "HSE06 often makes so wide a gap too narrow, by a few tenths of an eV or, in the widest, by over 2 eV, so levels may lie further from one edge or both than is given, and one just inside the true gap may be missed."], "on DD-RSH-CAM": ["Our DFT code then relaxed the perfect cell and five of the defect's structures in DD-RSH-CAM, on the same lattice. The perfect cell's atoms moved by up to 0.04 Å, which gained 0.55 eV, and the defect's structures were given the same moves beforehand. The valence-band top and the gap of 4.78 eV are DD-RSH-CAM's by our DFT code for the crystal's own cell, whose atoms were relaxed likewise, but on a k-mesh and with its symmetry kept. That widened the gap by 0.08 eV. DD-RSH-CAM's share of exact exchange falls from 100% at short range to 24% at long range, which is the inverse of the crystal's electronic permittivity, and is half way between at 0.3 Å.", "At each structure's end our DFT code searched for a lower electronic state, with the net spin free. The atoms were held in that search, so it can miss a state that is lower only once they have moved. For the states that count it found none more than 0.03 eV lower.", "At a charge of +1 the defect was also relaxed from the structure and spin that it has in HSE06, which gave no clearly lower state that it holds tightly.", "With r²SCAN, VASP also relaxed the states that are stable or nearly so in a larger supercell, of 280 atoms whose images lie 16.2 Å apart, and corrected them likewise. That changed their energies by −0.03 eV at +2, −0.03 eV at +1, −0.02 eV at 0 and −0.02 eV at −1. DD-RSH-CAM wasn't run in that cell, and its energies at those charges are given the same changes. Any other charge takes the change of the nearest one that was repeated.", "As the Fermi level rises through the gap, the defect's charge goes from +1 to 0, then −1. (+1/0) lies 1.51 eV above the valence-band top and 3.27 eV below the conduction-band bottom. (0/−1) lies 2.13 eV above the valence-band top and 2.65 eV below the conduction-band bottom.", "Counting from the valence-band top, the study from r²SCAN's energies, in HSE06's gap of 3.3 eV, has (+2/+1) at 0.68 eV; (+1/0) at 1.26 eV; (0/−1) at 2.21 eV. That puts (+2/+1) 2.59 eV, (+1/0) 2.01 eV and (0/−1) 1.06 eV below HSE06's conduction-band bottom.", "At a charge of +1, with one unpaired electron and 93% of the atoms' spin on one Cr and one O, it has 6 O at 1.78 to 2.03 Å, where Sn had 6 O at 2.01 to 2.09 Å. At a charge of 0, with two unpaired electrons and 94% of the atoms' spin on one Cr, it has 6 O at 1.83 to 1.99 Å, where Sn had 6 O at 2.01 to 2.09 Å. At a charge of −1, with three unpaired electrons and 94% of the atoms' spin on one Cr, it has 6 O at 1.97 to 2.05 Å, where Sn had 6 O at 2.01 to 2.09 Å.", "The defect's own relaxation in DD-RSH-CAM gained 0.41 eV at +2, 0.74 eV at +1, 0.02 eV at 0 and 0.03 eV at −1.", "At a charge of 0 the defect can capture an electron from the conduction-band bottom, which frees 2.65 eV. The atoms then move, by 1.5 amu^½ Å in mass-weighted distance, and give 1.13 eV to phonons, so the emission peaks at 1.52 eV. Of that relaxation, 0.31 eV is the correction for the cell's size, mostly for the ions' polarisation beyond it. The motion and its forces are only those within the cell. By the forces that set off that motion, the phonons' mean energy is 79 meV, and so the Huang–Rhys factor is 14. That makes the band 0.71 eV wide at half its height in the cold, and 0.74 eV at 300 K. The two states' parabolas cross 0.51 eV up, which is the classical barrier to capture without light. Any error in DD-RSH-CAM's gap passes into these energies. Stiff modes rule the phonons' mean energy, so the Huang–Rhys factor is a lower bound. This isn't the light of a transition within Cr's own d or f shells, which wasn't calculated. This hybrid's light, as it's calculated here, wasn't checked against measurement.", "At a charge of 0 at least one starting structure didn't settle, or moved atoms too far out for this cell, and is left out. Where Cr has a partly filled d or f shell, its levels are less sure, since its starting structures and spins come from semilocal functionals, and a hybrid too can misplace such a shell. The search stops at a charge of −1, though the defect may have room for more electrons. So a level may be missing where the Fermi level is high. Runs beyond it were made, but some didn't settle or moved atoms too far out for this cell.", "In our tests on oxides of Zn, Cd or main-group metals, DD-RSH-CAM's gap was usually wider than the measured one, in nine of them by 0.7 eV on average. So this gap may be too wide, and levels may lie nearer one edge or both than is given.", "The search can miss holes that are trapped on separate anions, and the hybrid was given a further start for them only where its notes say so, on one choice of atoms. So a state with several holes may lie lower than any here, by some tenths of an eV or more, which would move or add levels on the valence band's side."]}, "run_times": ["HSE06 single point, with a search for lower states, in our DFT code (112 atoms): 18 s on one H100.", "HSE06 relaxation, with a search for lower states, in our DFT code (112 atoms): 21 s on one H200.", "HSE06 band edges of the host in our DFT code (28 atoms): 30 s on 16 vCPUs (AMD EPYC).", "HSE06 relaxation of the host's own cell in our DFT code (28 atoms): 87 s on 8 vCPUs (AMD EPYC).", "HSE06 band edges of the host in our DFT code (28 atoms): 61 s on 8 vCPUs (AMD EPYC).", "HSE06 relaxation, with a search for lower states, in our DFT code, 5 runs (112 atoms): 871 to 6,048 s each on 16 vCPUs (Intel Xeon).", "DD-RSH-CAM single point, with a search for lower states, in our DFT code, 2 runs (112 atoms): 419 to 1,585 s each on 16 vCPUs (AMD EPYC, Intel Xeon).", "DD-RSH-CAM relaxation, with a search for lower states, in our DFT code, 6 runs (112 atoms): 544 to 4,584 s each on 16 vCPUs (AMD EPYC, Intel Xeon).", "DD-RSH-CAM band edges of the host in our DFT code (28 atoms): 41 s on 16 vCPUs (AMD EPYC).", "DD-RSH-CAM relaxation of the host's own cell in our DFT code (28 atoms): 169 s on 8 vCPUs (Intel Xeon).", "DD-RSH-CAM band edges of the host in our DFT code (28 atoms): 123 s on 8 vCPUs (AMD EPYC).", "HSE06 single point, with a search for lower states, in our DFT code (112 atoms): 1,834 s on 16 vCPUs (Intel Xeon).", "HSE06 single point of a reference in our DFT code, 2 runs (2 atoms): 22 to 29 s each on 8 vCPUs (AMD EPYC).", "r²SCAN single point, with a search for lower states, in our DFT code, 5 runs (112 atoms): 63 to 257 s each on 16 vCPUs (Intel Xeon).", "r²SCAN single point of a reference in our DFT code, 2 runs (2 atoms): 3 to 8 s each on 8 vCPUs (AMD EPYC).", "G₀W₀ of the host in our DFT code (28 atoms): 31 s on 16 vCPUs (AMD EPYC).", "G₀W₀ of a doped supercell in our DFT code (112 atoms): 230 s on 16 vCPUs (Intel Xeon)."]}